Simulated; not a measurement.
{"formula": "La2CuGe6", "space_group": "Amm2", "property": "orbital make-up of the electronic states", "method": {"name": "r²SCAN, with Löwdin's projections of the states", "program": "our DFT code", "known_error": "In our tests on 61 crystals, our DFT code and VASP agreed within 0.05 eV on a centre and 1 point on a share nine times in ten, but another choice of orbitals often changes a share by 10 to 60% of itself, and typically moves a centre by 0.1 eV, or by 0.3 for an early metal's d and 0.7 for a metal's p."}, "notes": ["Our DFT code projects the states on free atoms' orbitals, made orthogonal by Löwdin's method, and our own script averages over energy, so counts and shares are approximate.", "A shell's centre is the mean energy of the middle 80% of its filled states, over all its element's atoms, and its marks are the means around their 10% and 90% points. Its count includes its share of the bonds, so a formally empty shell has one too.", "Energies are from the Fermi level, and states are counted down to −12 eV, or −17 for La 5d, Ge 4s and Ge 4p. A shell may have gaps between its marks, so its centre is a mean and needn't be a level. Weight in a distant band can pull a mark far out, and the centre too.", "Densities of states are of both spins, and are converged to about 5%, except beside narrow peaks and in dips. Those at the Fermi level are averaged over about 0.1 eV, so beside a steep edge they take in its tail.", "The rest of the states lies in shells that aren't named, such as most elements' outer s, or in no orbital, as between the atoms. Most metals' empty p shells aren't projected on, so their neighbours' counts and shares take in part of that weight.", "The d shell of La is wide enough to take in part of the neighbours' states, so its weight in the filled states and at the Fermi level can be too high.", "The f shell of La is empty in the free atom, so its count is mixed in from other states, and its weight in the filled states and at the Fermi level depends much on the projection."], "structure": {"cell": {"a": 4.238, "b": 4.113, "c": 22.183}, "sites": [["La", "2a", 0, 0, 0], ["La", "2a", 0, 0, 0.3303], ["Cu", "2b", 0.5, 0, 0.5568], ["Ge", "2a", 0, 0, 0.6127], ["Ge", "2a", 0, 0, 0.7233], ["Ge", "2b", 0.5, 0, 0.1134], ["Ge", "2b", 0.5, 0, 0.2243], ["Ge", "2b", 0.5, 0, 0.4483], ["Ge", "2b", 0.5, 0, 0.8818]], "relaxed_in": "r²SCAN", "starting_structure": "a calculated one from the Materials Project"}, "values": {"filled_shells": {"La 5d": {"electrons_per_atom": 2.3, "centre_eV": -2.64, "lower_mark_eV": -8.3, "upper_mark_eV": -0.5}, "La 4f": {"electrons_per_atom": 0.2, "centre_eV": -1.81, "lower_mark_eV": -5.8, "upper_mark_eV": -0.3}, "Cu 3d": {"electrons_per_atom": 9.7, "centre_eV": -3.97, "lower_mark_eV": -4.8, "upper_mark_eV": -2.7}, "Ge 4s": {"electrons_per_atom": 1.4, "centre_eV": -8.45, "lower_mark_eV": -11.0, "upper_mark_eV": -4.1}, "Ge 4p": {"electrons_per_atom": 2.7, "centre_eV": -3.01, "lower_mark_eV": -7.9, "upper_mark_eV": -0.9}}, "states_at_the_fermi_level_per_eV_per_atom": 0.27, "mean_states_per_eV_per_atom_in_ranges_from_the_fermi_level": {"−1.5 to 0 eV": 0.44, "−0.3 to 0 eV": 0.31, "0 to 0.3 eV": 0.23, "0 to 1.5 eV": 0.38}, "shares_at_the_fermi_level_percent": {"Ge 4p": 54, "La 5d": 28, "Ge 4s": 6, "La 4f": 6, "Cu 3d": 3, "the rest": 3}, "states_at_the_fermi_level_per_eV_per_atom_of_its_element": {"La 5d": 0.34, "La 4f": 0.069, "Cu 3d": 0.08, "Ge 4s": 0.025, "Ge 4p": 0.22}}, "ground_state": {"method": "r²SCAN", "program": "our DFT code", "energy_above_hull_meV_per_atom": 68, "magnetic_order": "none"}, "notes_on_the_results": {"notes": ["Within 1.5 eV of the Fermi level the density of states, per eV and atom and averaged over about 0.1 eV, is highest (0.70) at the lower end of that range. Within 1.5 eV of the Fermi level it is lowest (0.22) at +0.15 eV."]}, "run_times": {"this_property": ["Our DFT code, r²SCAN single point with density of states (9 atoms, 9×9×9 k-mesh, 16×16×16 k-mesh for the density of states): 93 s on 16 vCPUs (AMD EPYC)."]}}